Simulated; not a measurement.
{"formula": "AgC6F5", "space_group": "Cmcm", "property": "surface energy and band edges", "of": {"face": "(3 1 0)", "termination": "F (out of C2F2), with F (out of C2F2) at 0.72 Å, C at 1.29 Å, CF (out of C2F) at 1.71 Å, F at 1.89 Å, C (out of C2F) at 2.26 Å, F at 2.48 Å, C2F (out of C2F2) at 3.06 Å, C at 3.40 Å, 2 Ag at 3.50 Å, C at 3.60 Å, C2F (out of C2F2) at 3.91 Å and C at 4.39 Å beneath it as cut"}, "method": {"name": "r²SCAN+rVV10 on a slab, with HSE06 for the band edges that are marked so", "program": "dft", "known_error": "In our tests on ten faces, ionisation energies were on average 0.4 eV off in HSE06 and 0.8 in r²SCAN, and up to 1.1 and 1.7 too low (MgO), and seven faces' affinities 0.3 and 0.4 eV off on average, and up to 0.9 and 1.2; the surface energy is untested."}, "notes": ["Layers, chains or molecules can stay where the learned potential left them, with forces under the limit, so the outer atoms' moves are unsure.", "The cut isn't flat, but goes round some atoms.", "The cut breaks no bond between nearest neighbours.", "The slab is bare and stoichiometric. A learned potential (PET-OMat) chose its cut and starting positions, from which r²SCAN+rVV10 relaxed it, with its middle held. A reconstruction may have been missed.", "The remaining notes are on the crystal's structure and ground state.", "r²SCAN+rVV10 puts Cu's and Ag's filled d levels too high, so such a compound's gap is typically 1 to 2 eV too narrow, and can close."], "values": {"surface_energy_J_per_m2": 0.17, "ionisation_energy_eV": 6.6, "electron_affinity_eV": 3.46, "ionisation_energy_hse06_eV": 7.17, "electron_affinity_hse06_eV": 3.18, "gap_at_face_eV": 3.15, "tensile_surface_stress_averaged_over_directions_N_per_m": 0.1, "outer_atoms_move_out_from_slab_middle_A": {"F": 0.01}}, "structure": {"cell": {"a": 9.677, "b": 11.279, "c": 5.517}, "sites": [["Ag", "4a", 0, 0, 0], ["C", "4c", 0, 0.1503, 0.25], ["C", "4c", 0, 0.4008, 0.25], ["C", "8g", 0.1216, 0.2168, 0.25], ["C", "8g", 0.1239, 0.3393, 0.25], ["F", "4c", 0, 0.5186, 0.25], ["F", "8g", 0.2429, 0.3996, 0.25], ["F", "8g", 0.245, 0.1619, 0.25]], "relaxed_in": "r²SCAN+rVV10", "starting_structure": "a measured one from the Crystallography Open Database", "slab": {"atoms": 144, "thickness_A": 18.6, "surface_cell": {"a": 5.52, "b": 17.6, "gamma": 90.0}}}, "ground_state": {"method": "r²SCAN+rVV10", "program": "dft", "energy_above_hull_meV_per_atom": 391, "magnetic_order": "none"}, "run_times": {"this_property": ["The learned potential PET-OMat, first guess at the structure, which DFT may not use (24 atoms): 10 s on 4 vCPUs (Intel Xeon).", "The learned potential PET-OMat, screening and relaxations of candidate slabs, 3 runs (at most 128 atoms): from 1.8 min (1 face) to 7.2 min (12 faces) on 16 vCPUs (Intel Xeon), summing to 14 min.", "r²SCAN+rVV10 relaxation in a fixed cell, 6 runs (cell with vacuum): from 24 s (48 atoms, 9 k-points, 5 steps) to 64 s (144 atoms, 3 k-points, 6 steps) on 16 vCPUs (AMD EPYC), summing to 4.0 min.", "r²SCAN+rVV10 single point, 9 runs (cell with vacuum): from 9 s (48 atoms, 6 k-points) to 1.7 min (144 atoms, 8 k-points) on 16 vCPUs (AMD EPYC), summing to 5.5 min.", "r²SCAN+rVV10 single point, 3 runs (24 atoms): from 18 s (40 k-points) to 24 s (64 k-points) on 4 vCPUs (AMD EPYC), summing to 61 s.", "r²SCAN+rVV10 single point with band energies, 3 runs (cell with vacuum): from 72 s (72 atoms, 12 k-points, bands at 22 k-points) to 2.1 min (144 atoms, 8 k-points, bands at 18 k-points) on 16 vCPUs (AMD EPYC), summing to 4.9 min.", "r²SCAN+rVV10 single point with band energies, 2 runs (24 atoms, bands at 1 k-point): 13 s (16 k-points) and 16 s (36 k-points) on 4 vCPUs (AMD EPYC).", "HSE06 single point with band energies (24 atoms, 16 k-points, bands at 2 k-points): 18 s on 16 vCPUs (AMD EPYC).", "HSE06 single point, 2 runs (6 k-points, cell with vacuum): 8.6 min (48 atoms) and 17 min (72 atoms) on 16 vCPUs (AMD EPYC).", "HSE06 single point (96 atoms, 3 k-points, cell with vacuum): 54 min on 32 vCPUs (AMD EPYC).", "Together these used 43 vCPU-hours.", "These runs were for 3 cuts of its faces together."]}}